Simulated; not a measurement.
{"formula": "Co2VSi", "space_group": "Fm-3m", "property": "plasma frequency and Fermi velocity", "method": {"name": "r²SCAN", "program": "The DFT code and BoltzTraP2 26.3.1", "known_error": "In our tests on 28 metals, its plasma frequencies missed the measured ones by 13% in the median and were mostly too high, most of all in the magnets Fe and FeSn, at 1.7 and 2.6 times the measured."}, "notes": ["BoltzTraP2 interpolated the bands from 364 irreducible k-points. The sums over the Fermi surface are at 300 K, without spin–orbit coupling. The plasma frequency is Drude's, unscreened. All electrons are taken to have one mean free path λ, which isn't calculated. Correlations that make electrons heavier are left out.", "These are the figures of the magnetic order that is given, and can change much with that order.", "The remaining notes are on the crystal's structure and ground state.", "r²SCAN can give a metal moments that are too large, or that the real one lacks, and can choose the wrong order."], "values": {"plasma_frequency_eV": 3.53, "rms_fermi_velocity_1e5_m_per_s": 2.83, "resistivity_times_mean_free_path_1e-16_ohm_m2": 12.0, "spin_polarisation_of_current_percent": 100}, "structure": {"cell": {"a": 5.63}, "sites": [["Co", "8c", 0.25, 0.25, 0.25], ["V", "4a", 0, 0, 0], ["Si", "4b", 0.5, 0.5, 0.5]], "relaxed_in": "r²SCAN", "starting_structure": "a calculated one from the Materials Project"}, "ground_state": {"method": "r²SCAN", "program": "dft", "energy_above_hull_meV_per_atom": 0, "magnetic_order": "ferromagnetic"}, "notes_on_the_results": {"notes": ["The mean plasma frequency is 3.53 eV for the majority spin and 0.01 eV for the minority spin, which add in squares. In these sums the two spins have 0.66 and 0.00 states per eV and atom. With one relaxation time, the current's spin polarisation is 100%, in favour of the majority spin."]}, "run_times": {"this_property": ["r²SCAN single point with band energies, 5 runs (4 atoms, 17×17×17 k-mesh, spin-polarised): from 19 s (bands at 165 k-points) to 36 s (bands at 364 k-points) on 4 vCPUs, summing to 2.3 min.", "BoltzTraP2, band interpolation and Boltzmann transport, 3 runs (4 atoms): from 6 s (5 bands, 165 irreducible k-points) to 7 s (6 bands, 72 irreducible k-points) on 4 vCPUs (Intel Xeon), summing to 19 s.", "Together these used 10 vCPU-minutes."]}}